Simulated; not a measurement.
{"formula": "Ba3CdRu2O9", "space_group": "P6_3/mmc", "property": "orbital make-up of the electronic states", "method": {"name": "r²SCAN, with Löwdin's projections of the states", "program": "our DFT code", "known_error": "In our tests on 61 crystals, our DFT code and VASP agreed within 0.05 eV on a centre and 1 point on a share nine times in ten, but another choice of orbitals often changes a share by 10 to 60% of itself, and typically moves a centre by 0.1 eV, or by 0.3 for an early metal's d and 0.7 for a metal's p."}, "notes": ["Our DFT code projects the states on free atoms' orbitals, made orthogonal by Löwdin's method, and our own script averages over energy, so counts and shares are approximate.", "A shell's centre is the mean energy of the middle 80% of its filled states, over all its element's atoms, and its marks are the means around their 10% and 90% points. Its count includes its share of the bonds, so a formally empty shell has one too.", "What a shell has below the lowest energy that is counted, as in the 2s bands of N, O and F, is left out, so its count can be short.", "In our tests against measurement (in arXiv:1505.05245 and arXiv:2007.11150), r²SCAN put the d states of Zn and Cd 1.6 to 3.2 eV too high.", "Energies are from the valence-band top, and states are counted down to −12 eV, or −17 for Ba 5p and Cd 4d. A shell may have gaps between its marks, so its centre is a mean and needn't be a level. Weight in a distant band can pull a mark far out, and the centre too.", "The shares of the highest filled and the lowest empty state are means over any states that are degenerate with them. Those within 0.3 eV can differ, since a flatter band nearby can outweigh that state.", "The rest of the states lies in shells that aren't named, such as most elements' outer s, or in no orbital, as between the atoms. Most metals' empty p shells aren't projected on, so their neighbours' counts and shares take in part of that weight.", "The empty d shell of Ba is projected on for the shares, and not for the counts.", "The d shell of Ba is wide enough to take in part of the neighbours' states, so its weight in the filled states can be too high.", "These states are calculated without spin–orbit coupling, which would split Ba 5p.", "The remaining notes are on the crystal's structure and ground state.", "r²SCAN can choose the wrong magnetic order, or give one to a crystal that really has none."], "caution": "The crystal's structure or ground state is in some doubt; see the notes after the results.", "values": {"filled_shells": {"Ba 5p": {"electrons_per_atom": 5.9, "centre_eV": -11.44, "lower_mark_eV": -11.7, "upper_mark_eV": -10.7}, "Cd 4d": {"electrons_per_atom": 9.9, "centre_eV": -7.02, "lower_mark_eV": -7.6, "upper_mark_eV": -4.5}, "Ru 4d": {"electrons_per_atom": 5.6, "centre_eV": -4.11, "lower_mark_eV": -6.0, "upper_mark_eV": -0.2}, "O 2p": {"electrons_per_atom": 5.1, "centre_eV": -2.7, "lower_mark_eV": -5.7, "upper_mark_eV": -0.8}}, "shares_within_0.3_eV_of_the_valence_band_top_percent": {"O 2p": 53, "Ru 4d": 40, "Ba 5d": 3, "the rest": 3}, "shares_within_0.3_eV_of_the_conduction_band_bottom_percent": {"Ru 4d": 61, "O 2p": 32, "Ba 5d": 4, "the rest": 3}, "shares_of_the_highest_filled_state_percent": {"O 2p": 56, "Ru 4d": 39, "Ba 5d": 3, "the rest": 2}, "shares_of_the_lowest_empty_state_percent": {"Ru 4d": 64, "O 2p": 26, "Ba 5d": 7, "the rest": 3}}, "structure": {"cell": {"a": 5.887, "c": 14.551}, "sites": [["Ba", "2b", 0, 0, 0.25], ["Ba", "4f", "1/3", "2/3", 0.0928], ["Cd", "2a", 0, 0, 0], ["Ru", "4f", "1/3", "2/3", 0.6582], ["O", "6h", 0.5159, 0.0318, 0.25], ["O", "12k", 0.1766, 0.3532, 0.5894]], "relaxed_in": "r²SCAN", "starting_structure": "a guess, made by putting other elements into another crystal's structure, and relaxing or resizing it with learned potentials"}, "ground_state": {"method": "r²SCAN", "program": "our DFT code", "energy_above_hull_meV_per_atom": 0, "magnetic_order": "antiferromagnetic"}, "notes_on_the_results": {"notes": ["The highest energy at which Ba 5p holds most of the states is −11.08 eV, and the next band begins 3.45 eV above that.", "The remaining notes are on the crystal's structure and ground state.", "Without a U, the gap in r²SCAN of a compound with moments on an open d shell can be several times too narrow.", "The ground state leaves out spin–orbit coupling, which is strong on Ru, and can change or remove the moments, and with them the order and any gap."]}, "run_times": {"this_property": ["Our DFT code, r²SCAN single point with density of states, 2 runs (30 atoms, 75 k-points, 484-point k-mesh for the density of states, spin-polarised): 73 to 78 s each on 16 vCPUs (AMD EPYC).", "Of these, the runs added for the analysis of the shells (methods run: r²SCAN) used 19 vCPU-minutes.", "Of these, the runs added for the analysis of the band edges (methods run: r²SCAN) used 21 vCPU-minutes.", "A calculation may also rest on runs that weren't added for it."]}}